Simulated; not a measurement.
{"formula": "Co2GeS4", "space_group": "Fd-3m", "property": "phonon spectrum", "method": {"name": "harmonic phonons by finite displacements in r²SCAN", "program": "The DFT code for the forces and phonopy 4.13 for the interpolation, with our own scripts for the force constants and sums", "known_error": "In our tests on crystals that r²SCAN makes magnetic metals, the highest optical frequency at Γ, without any longitudinal shift, was typically 4% from the measured one and at worst 19% (12 crystals), but it gave a stable ferromagnet (hcp Co) a large imaginary mode in two programs."}, "notes": ["The force constants are from frozen waves at 3 distinct wavevectors, on a superlattice that is at least 13 Å across.", "The electrons are smeared by 0.15 eV, which weakens any anomaly that comes from the Fermi surface.", "The sums over the modes are given whether or not the crystal survives to each temperature, and leave out anharmonicity, thermal expansion, the electrons' part and the spins' part.", "The k-points can move a metal's low modes far: in our tests a denser mesh raised one by half in one metal, and made a large imaginary one real in another.", "The spectrum is that of this magnetic state, and weak moments that the real metal lacks could hide an instability.", "An instability that the Fermi surface causes between the calculated wavevectors could be missed, as could a weak one to a uniform strain.", "The Debye temperature is that of a Debye spectrum with the same mean frequency, and can lie far from the usual one, which rests on the sound waves.", "The dispersion's lines are in the reciprocal axes of the conventional cell, and run from Γ up to the wave that doubles the primitive cell. A point with * is interpolated, which is least sure for the lowest branches, and can make a real mode imaginary.", "The remaining notes are on the crystal's structure and ground state.", "Without a U, r²SCAN can turn an insulating sulfide or selenide with moments into a metal, as r²SCAN did GaV₄S₈ in our tests, though most such metals had no gap in HSE06 either.", "r²SCAN can give a metal moments that are too large, or that the real one lacks, and can choose the wrong order."], "values": {"has_imaginary_modes": false, "highest_frequency_cm-1": 341, "optical_frequencies_at_gamma_cm-1": [83, 83, 83, 128, 128, 128, 142, 142, 142, 194, 194, 194, 194, 194, 222, 222, 222, 235, 235, 254, 254, 254, 268, 290, 290, 290, 293, 293, 293, 303, 303, 303, 310, 310, 315, 317, 340, 340, 340], "frequencies_at_zone_boundary_cm-1": {"L": [64, 64, 82, 82, 132, 132, 135, 135, 142, 159, 166, 175, 175, 186, 186, 206, 206, 216, 216, 225, 230, 235, 262, 262, 262, 264, 264, 273, 277, 277, 281, 281, 289, 289, 307, 307, 314, 319, 332, 337, 337, 340], "X": [83, 83, 102, 102, 125, 125, 147, 147, 159, 159, 166, 166, 173, 173, 182, 182, 209, 209, 228, 228, 253, 253, 253, 253, 257, 257, 270, 270, 274, 274, 278, 278, 287, 287, 293, 293, 320, 320, 331, 331, 339, 339]}, "dispersion_cm-1": {"(ζ, 0, 0)": {"ζ = 0": [0, 0, 0, 83, 83, 83, 128, 128, 128, 142, 142, 142, 194, 194, 194, 195, 195, 222, 222, 222, 235, 235, 254, 254, 254, 268, 290, 290, 290, 293, 293, 293, 303, 303, 303, 310, 310, 315, 317, 340, 340, 340], "ζ = 1/2*": [51, 51, 84, 95, 95, 114, 129, 129, 141, 145, 145, 154, 184, 195, 207, 207, 213, 214, 221, 221, 232, 238, 242, 257, 258, 258, 279, 279, 279, 288, 292, 292, 294, 294, 297, 305, 318, 319, 320, 338, 339, 339], "ζ = 1": [83, 83, 102, 102, 125, 125, 147, 147, 159, 159, 166, 166, 173, 173, 182, 182, 209, 209, 228, 228, 253, 253, 253, 253, 257, 257, 270, 270, 274, 274, 278, 278, 287, 287, 293, 293, 320, 320, 331, 331, 339, 339]}, "(ζ, ζ, 0)": {"ζ = 0": [0, 0, 0, 83, 83, 83, 128, 128, 128, 142, 142, 142, 194, 194, 194, 195, 195, 222, 222, 222, 235, 235, 254, 254, 254, 268, 290, 290, 290, 293, 293, 293, 303, 303, 303, 310, 310, 315, 317, 340, 340, 340], "ζ = 1/2*": [53, 81, 97, 101, 110, 123, 130, 134, 140, 150, 151, 180, 184, 193, 197, 200, 203, 218, 221, 223, 234, 238, 246, 255, 257, 267, 273, 274, 278, 282, 283, 285, 290, 290, 296, 306, 319, 320, 326, 337, 338, 340], "ζ = 1": [83, 83, 102, 102, 125, 125, 147, 147, 159, 159, 166, 166, 173, 173, 182, 182, 209, 209, 228, 228, 253, 253, 253, 253, 257, 257, 270, 270, 274, 274, 278, 278, 287, 287, 293, 293, 320, 320, 331, 331, 339, 339]}, "(ζ, ζ, ζ)": {"ζ = 0": [0, 0, 0, 83, 83, 83, 128, 128, 128, 142, 142, 142, 194, 194, 194, 195, 195, 222, 222, 222, 235, 235, 254, 254, 254, 268, 290, 290, 290, 293, 293, 293, 303, 303, 303, 310, 310, 315, 317, 340, 340, 340], "ζ = 1/4*": [37, 37, 80, 89, 89, 111, 128, 128, 137, 138, 154, 154, 192, 192, 209, 209, 209, 210, 216, 216, 238, 238, 239, 253, 263, 263, 276, 283, 284, 284, 293, 293, 294, 294, 308, 308, 312, 316, 323, 338, 338, 341], "ζ = 1/2": [64, 64, 82, 82, 132, 132, 135, 135, 142, 159, 166, 175, 175, 186, 186, 206, 206, 216, 216, 225, 230, 235, 262, 262, 262, 264, 264, 273, 277, 277, 281, 281, 289, 289, 307, 307, 314, 319, 332, 337, 337, 340]}}, "density_of_states": {"bin_width_cm-1": 20, "percent_of_modes": [0, 0, 1, 2, 4, 4, 8, 5, 5, 7, 7, 7, 7, 12, 13, 6, 10, 1]}, "mean_frequency_cm-1": 224, "mean_frequency_by_element_cm-1": {"Co": 206, "Ge": 169, "S": 247}, "debye_temperature_of_the_mean_frequency_K": 430, "widest_gap_cm-1": 0, "zero_point_energy_meV_per_atom": 41.7, "vibrational_free_energy_meV_per_atom": {"50 K": 41, "100 K": 39, "200 K": 27, "298 K": 4, "600 K": -107, "1000 K": -313}, "vibrational_entropy_J_per_K_mol_atoms": {"50 K": 1.6, "100 K": 6.7, "200 K": 17.8, "298 K": 26.3, "600 K": 42.8, "1000 K": 55.3}, "isochoric_heat_capacity_J_per_K_mol_atoms": {"50 K": 3.7, "100 K": 11.7, "200 K": 19.9, "298 K": 22.4, "600 K": 24.3, "1000 K": 24.7}, "isochoric_specific_heat_at_298_K_J_per_g_K": 0.493, "mean_on_site_force_constant_N_per_m": {"Co": 167, "Ge": 145, "S": 125}, "rms_displacement_along_one_axis_at_298_K_Å": {"Co": 0.08, "Ge": 0.086, "S": 0.089}, "rms_displacement_along_one_axis_at_0_K_Å": {"Co": 0.041, "Ge": 0.041, "S": 0.05}}, "structure": {"origin_choice": 2, "cell": {"a": 9.719}, "sites": [["Co", "16c", 0, 0, 0], ["Ge", "8b", 0.375, 0.375, 0.375], ["S", "32e", 0.2366, 0.2366, 0.2366]], "relaxed_in": "r²SCAN", "starting_structure": "a calculated one from the Open Quantum Materials Database"}, "ground_state": {"method": "r²SCAN", "program": "dft", "energy_above_hull_meV_per_atom": 93, "magnetic_order": "ferromagnetic"}, "notes_on_the_results": {"notes": ["The zone's boundary is listed only where a wave doubles the cell. The softest mode there has 45% of its kinetic energy on S, 37% on Co and 18% on Ge, and moves the atoms mostly across the wavevector.", "The spectrum has no gap wider than 6 cm⁻¹.", "The forces are those of its calculated ferromagnetic order at 0 K."]}, "run_times": {"this_property": ["r²SCAN single point (14 atoms, 6×6×6 k-mesh, spin-polarised): 24 s on 4 vCPUs (Intel Xeon).", "r²SCAN single point, 14 runs (spin-polarised): from 32 s (14 atoms, 6×6×6 k-mesh) to 3.2 min (28 atoms, 108 k-points) on 16 vCPUs (Intel Xeon), summing to 23 min.", "phonopy, phonon spectrum and thermal properties from given force constants (14 atoms): 1 s on 4 vCPUs (AMD EPYC).", "phonopy, phonon density of states from given force constants (14 atoms): 1 s on 4 vCPUs (AMD EPYC).", "phonopy, phonon dispersion from given force constants (14 atoms): 1 s on 4 vCPUs (AMD EPYC).", "Together these used 6.2 vCPU-hours."]}}